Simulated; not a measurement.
{"formula": "NbRuRhSn", "space_group": "I-4m2", "property": "plasma frequency and Fermi velocity", "method": {"name": "r²SCAN", "program": "The DFT code and BoltzTraP2 26.3.1", "known_error": "In our tests on 28 metals, its plasma frequencies missed the measured ones by 13% in the median and were mostly too high, most of all in the magnets Fe and FeSn, at 1.7 and 2.6 times the measured."}, "notes": ["BoltzTraP2 interpolated the bands from 301 irreducible k-points. The sums over the Fermi surface are at 300 K, without spin–orbit coupling. The plasma frequency is Drude's, unscreened. All electrons are taken to have one mean free path λ, which isn't calculated. Correlations that make electrons heavier are left out."], "structure": {"cell": {"a": 4.17, "c": 7.396}, "sites": [["Nb", "2a", 0, 0, 0], ["Ru", "2c", 0, 0.5, 0.25], ["Rh", "2d", 0, 0.5, 0.75], ["Sn", "2b", 0, 0, 0.5]], "relaxed_in": "r²SCAN", "starting_structure": "a calculated one from the Alexandria database"}, "values": {"plasma_frequency_eV": 2.64, "rms_fermi_velocity_1e5_m_per_s": 3.44, "resistivity_times_mean_free_path_1e-16_ohm_m2": 28.4, "lowest_plasma_frequency_eV": 1.99, "highest_plasma_frequency_eV": 3.61, "resistivity_times_mean_free_path_along_best_axis_1e-16_ohm_m2": 17.0, "resistivity_times_mean_free_path_along_worst_axis_1e-16_ohm_m2": 42.7}, "ground_state": {"method": "r²SCAN", "program": "dft", "energy_above_hull_meV_per_atom": 41, "magnetic_order": "none"}, "notes_on_the_results": {"notes": ["The plasma frequency is 1.99 eV in the ab plane and 3.61 along c, with a root mean square of 2.64. On their own k-mesh, these sums have 0.36 states per eV and atom at the Fermi level.", "The resistivity times λ is 42.7 × 10⁻¹⁶ Ω m² in the ab plane and 17.0 along c, with a harmonic mean of 28.4."]}, "run_times": {"this_property": ["r²SCAN single point with band energies, 3 runs (4 atoms, 800 k-points): from 9 s (bands at 114 k-points) to 21 s (bands at 320 k-points) on 4 vCPUs (AMD EPYC), summing to 45 s.", "BoltzTraP2, band interpolation and Boltzmann transport, 2 runs (4 atoms): 6 s (4 bands, 114 irreducible k-points) and 7 s (5 bands, 301 irreducible k-points) on 4 vCPUs (Intel Xeon).", "Together these used 3.9 vCPU-minutes."]}}